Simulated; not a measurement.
{"formula": "CaCoB4", "space_group": "Pbam", "property": "electric field gradients and quadrupole couplings", "method": {"name": "r²SCAN", "program": "dft", "known_error": "In our tests on 74 crystals, 83 quadrupole couplings of various elements lay typically 10% from the measured ones, and within 25% four times in five, though small ones can be far off."}, "notes": ["The gradients are for atoms at rest. Vzz is the tensor's principal value of largest size. A coupling is the size of eQVzz/h, for the isotope's tabulated quadrupole moment Q (Stone, IAEA, INDC(NDS)-0833, 2021). A site's number counts its element's sites in the structure's order.", "The remaining notes are on the crystal's structure and ground state.", "r²SCAN puts the magnetic metals Cr, Fe and Co too low in energy beside many of their compounds, so one that has been made can seem unstable, most of all where that element is among its competing phases."], "caution": "Some of these results are doubtful; see the notes after them.", "structure": {"cell": {"a": 5.919, "b": 11.458, "c": 3.297}, "sites": [["Ca", "4g", 0.1263, 0.1509, 0], ["Co", "4g", 0.1332, 0.4122, 0], ["B", "4h", 0.024, 0.6889, 0.5], ["B", "4h", 0.1109, 0.5457, 0.5], ["B", "4h", 0.1412, 0.9683, 0.5], ["B", "4h", 0.2202, 0.8177, 0.5]], "relaxed_in": "r²SCAN", "starting_structure": "a calculated one from the Alexandria database"}, "values": {"sites": {"Ca": {"Vzz_1e21_V_per_m2": -0.67, "asymmetry": 0.74, "isotope": "43Ca", "quadrupole_coupling_size_MHz": 0.659, "highest_NQR_line_MHz": 0.133}, "Co": {"Vzz_1e21_V_per_m2": 9.02, "asymmetry": 0.12, "isotope": "59Co", "quadrupole_coupling_size_MHz": 91.7, "highest_NQR_line_MHz": 19.6}, "B1": {"Vzz_1e21_V_per_m2": 1.08, "asymmetry": 0.55, "Vzz_axis": "along c", "isotope": "11B", "quadrupole_coupling_size_MHz": 1.06, "highest_NQR_line_MHz": 0.558}, "B2": {"Vzz_1e21_V_per_m2": 1.25, "asymmetry": 0.34, "Vzz_axis": "along c", "isotope": "11B", "quadrupole_coupling_size_MHz": 1.23, "highest_NQR_line_MHz": 0.625}, "B3": {"Vzz_1e21_V_per_m2": 1.18, "asymmetry": 0.43, "Vzz_axis": "along c", "isotope": "11B", "quadrupole_coupling_size_MHz": 1.15, "highest_NQR_line_MHz": 0.595}, "B4": {"Vzz_1e21_V_per_m2": 0.64, "asymmetry": 0.15, "Vzz_axis": "along c", "isotope": "11B", "quadrupole_coupling_size_MHz": 0.626, "highest_NQR_line_MHz": 0.314}}}, "ground_state": {"method": "r²SCAN", "program": "dft", "energy_above_hull_meV_per_atom": 53, "magnetic_order": "none"}, "notes_on_the_results": {"notes": ["By Löwdin's projections, B1's p orbital along the axis of Vzz holds 0.80 electrons, and the two across it 0.87 each on average; B2's p orbital along the axis of Vzz holds 0.86 electrons, and the two across it 0.90 each on average; B3's p orbital along the axis of Vzz holds 0.80 electrons, and the two across it 0.88 each on average. These counts move charge from anions to cations, so they compare only between sites with like neighbours, and to about 0.03 electron. In our tests an imbalance of under 0.2 electron followed the gradient poorly.", "At Ca and Co, a coarser mesh of k-points may change the gradient by up to a quarter, or by 0.04 × 10²¹ V/m² where it is small."]}, "run_times": {"this_property": ["r²SCAN single point with electric field gradients, 2 runs (24 atoms): 8 s (396 k-points) and 16 s (832 k-points) on 16 vCPUs (AMD EPYC).", "r²SCAN single point (24 atoms, 396 k-points): 14 s on 16 vCPUs (AMD EPYC).", "Together these used 10 vCPU-minutes."]}}